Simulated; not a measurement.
{"formula": "Ca3Cu2In9", "space_group": "Immm", "property": "plasma frequency and Fermi velocity", "method": {"name": "r²SCAN", "program": "The DFT code and BoltzTraP2 26.3.1", "known_error": "In our tests on 28 metals, its plasma frequencies missed the measured ones by 13% in the median and were mostly too high, most of all in the magnets Fe and FeSn, at 1.7 and 2.6 times the measured."}, "notes": ["BoltzTraP2 interpolated the bands from 790 irreducible k-points. The sums over the Fermi surface are at 300 K, without spin–orbit coupling. The plasma frequency is Drude's, unscreened. All electrons are taken to have one mean free path λ, which isn't calculated. Correlations that make electrons heavier are left out."], "structure": {"cell": {"a": 4.604, "b": 10.969, "c": 13.276}, "sites": [["Ca", "2a", 0, 0, 0], ["Ca", "4i", 0, 0, 0.3097], ["Cu", "4h", 0, 0.1961, 0.5], ["In", "2d", 0.5, 0, 0.5], ["In", "8l", 0, 0.2871, 0.1333], ["In", "8l", 0, 0.3689, 0.35]], "relaxed_in": "r²SCAN", "starting_structure": "a calculated one from the Alexandria database"}, "values": {"plasma_frequency_eV": 4.26, "rms_fermi_velocity_1e5_m_per_s": 7.45, "resistivity_times_mean_free_path_1e-16_ohm_m2": 21.0, "lowest_plasma_frequency_eV": 3.66, "highest_plasma_frequency_eV": 4.78, "resistivity_times_mean_free_path_along_best_axis_1e-16_ohm_m2": 17.0, "resistivity_times_mean_free_path_along_worst_axis_1e-16_ohm_m2": 27.5}, "ground_state": {"method": "r²SCAN", "program": "dft", "energy_above_hull_meV_per_atom": 71, "magnetic_order": "none"}, "notes_on_the_results": {"notes": ["The plasma frequency is 4.78 eV along a, 4.27 along b and 3.66 along c, with a root mean square of 4.26. On their own k-mesh, these sums have 0.30 states per eV and atom at the Fermi level.", "The resistivity times λ is 17.0 × 10⁻¹⁶ Ω m² along a, 20.9 along b and 27.5 along c, with a harmonic mean of 21.0."]}, "run_times": {"this_property": ["r²SCAN single point with band energies, 7 runs (14 atoms, 135 k-points): from 14 s (bands at 54 k-points) to 70 s (bands at 320 k-points) on 16 vCPUs (Intel Xeon), summing to 5.6 min.", "BoltzTraP2, band interpolation and Boltzmann transport, 4 runs (14 atoms): from 3 s (7 bands, 54 irreducible k-points) to 7 s (8 bands, 790 irreducible k-points) on 4 vCPUs (AMD EPYC), summing to 19 s.", "Together these used 91 vCPU-minutes."]}}